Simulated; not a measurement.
{"formula": "C8H18ClLiN2O4", "space_group": "Fdd2", "property": "spin–orbit splittings at the band edges", "method": {"name": "r²SCAN with spin–orbit coupling", "program": "dft", "known_error": "In our tests on 11 semiconductors with no atom heavier than tellurium, r²SCAN's split-off energies were typically 5% under the measured ones (in Carrier and Wei, arXiv:cond-mat/0403409), while its gaps are usually too narrow, and its spin splittings have had only one test against measurement (Sakano et al., arXiv:1205.3005)."}, "notes": ["The bands, and so the gap, were made self-consistent with spin–orbit coupling, with no atom moved.", "Coordinates of k are in the reciprocal axes of the conventional cell.", "The remaining notes are on the crystal's structure and ground state.", "The gap in r²SCAN+rVV10 is typically 20 to 30% too narrow, by our tests."], "values": {"r²SCAN_gap_without_the_coupling_eV": 5.14, "r²SCAN_gap_with_the_coupling_eV": 5.11, "valence_top_at": "near k = (0, 0.33, 0)", "conduction_bottom_at": "Γ", "valence_spin_splitting_meV": 7, "valence_spin_splitting_coefficient_α_eV_Å": "under 0.05", "conduction_spin_splitting_meV": 0, "conduction_spin_splitting_coefficient_α_eV_Å": "under 0.05"}, "structure": {"cell": {"a": 14.112, "b": 14.493, "c": 12.154}, "sites": [["Li", "8a", 0, 0, 0.0014], ["C", "16b", 0.0198, 0.1938, 0.3844], ["C", "16b", 0.079, 0.2506, 0.0362], ["C", "16b", 0.0931, 0.2317, 0.562], ["C", "16b", 0.1022, 0.1651, 0.1028], ["O", "16b", 0.0542, 0.0936, 0.0908], ["O", "16b", 0.0763, 0.4225, 0.4144], ["N", "16b", 0.0158, 0.2542, 0.4832], ["H", "16b", 0.008, 0.1229, 0.4112], ["H", "16b", 0.0358, 0.2842, 0.8279], ["H", "16b", 0.0297, 0.3224, 0.4576], ["H", "16b", 0.0892, 0.2014, 0.3468], ["H", "16b", 0.0838, 0.1605, 0.5886], ["H", "16b", 0.0823, 0.3134, 0.0856], ["H", "16b", 0.0888, 0.2788, 0.6315], ["H", "16b", 0.0897, 0.4912, 0.7695], ["H", "16b", 0.117, 0.0055, 0.7214], ["Cl", "8a", 0, 0, 0.5668]], "relaxed_in": "r²SCAN+rVV10", "starting_structure": "a measured one from the Crystallography Open Database"}, "ground_state": {"method": "r²SCAN+rVV10", "program": "dft", "energy_above_hull_meV_per_atom": 123, "magnetic_order": "none"}, "notes_on_the_results": {"notes": ["Without the coupling, neither edge is a threefold level that lies clear of the other bands, so no split-off energy is given.", "Spins at the valence edge: the band's two branches lie 6.9 meV apart. The edge lies 0.145 Å⁻¹ from Γ, where time reversal makes them meet, and 1.7 meV higher than the band there. Near Γ they have no splitting that is linear in k, or one with a coefficient under 0.05 eV Å. The fit gives about 0.012, which is too small to be resolved here.", "Spins at the conduction edge: the band's two branches lie within 1 meV of each other. Near Γ they have no splitting that is linear in k, or one with a coefficient under 0.05 eV Å."]}, "run_times": {"this_property": ["r²SCAN single point (68 atoms, 16 k-points): 23 s on 4 vCPUs (AMD EPYC).", "r²SCAN single point (68 atoms, 4×4×4 k-mesh): 20 s on 16 vCPUs (AMD EPYC).", "r²SCAN single point with band energies, 2 runs (68 atoms, 16 k-points): 21 s (bands at 12 k-points) and 34 s (bands at 49 k-points) on 16 vCPUs (AMD EPYC).", "r²SCAN+SOC single point with band energies (68 atoms, 16 k-points, with a search for the band edges over many further k-points): 2.4 min on 16 vCPUs (AMD EPYC).", "Together these used 60 vCPU-minutes."]}}